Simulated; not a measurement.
{"material": "amorphous Hf₆₁Si₂₃Al₁₆ oxide", "family": "amorphous high-κ oxides", "design": {"base": "Hf", "second": "Al", "second_percent": 16, "third": "Si", "third_percent": 23, "fourth": null, "fourth_percent": 0, "nitrogen": 0}, "nominal_atomic_percent": {"Al": 5.48, "Hf": 20.89, "O": 65.75, "Si": 7.88}, "method": "One cell of this glass, which learned potentials quenched from the melt and DFT then relaxed. One cell's values scatter about the glass's. Springs kept the hot anions from pairing. So fast a quench leaves more disorder than a real glass has, and the composition may really crystallise or unmix. VASP then calculated the cells in r²SCAN+rVV10 at one k-point, without spin. A cell counts as relaxed if no force is over 0.15 eV/Å. A learned potential proposes how the ions follow a strain or a field, and directions in which it slides are pinned. That can leave one cell's modulus a fifth too high. The moduli are Voigt's averages, an upper bound. Neighbours are counted within 1.32 times the cation's usual distance to its three nearest anions, and their means are over the cations. The mean bond length averages each kind of bond's median. The formation energy is from the elements' crystals and molecules, whose runs had their own cutoff and k-meshes, with no correction. The electrons' responses are plain r²SCAN's. The spectrum is of independent electrons on a finer mesh, with the empty bands raised by HSE06's shift. Tauc's line is fitted where α is 30,000 to 200,000 per cm, and no gap is given where it ends well below the cells' lowest transitions. The index is at 633 nm, from ε∞ in a finite field, with that spectrum's dispersion.", "check_against_measurements": {"summary": "Against measurements on dense films and bulk glasses of oxides and oxynitrides, this method's mean error, and its root-mean-square error in a change, were: density 1% low and 5% (45 cases); Young's modulus 18% low and 21% (29 cases); index 1% high and 3% (34 cases); dielectric constant κ 3% low and 37% (76 cases); Tauc gap 13% low and 23% (31 cases, and 1 with no value). Over amorphous materials of all sorts, they were 1% high and 2% for 50 bond lengths, and 1% high and 13% for 53 coordination numbers. No formation energy or thermal conductivity was compared.", "properties": {"density": {"bar": "met", "least_change_taken_as_resolved": "12%"}, "Young's modulus": {"bar": "missed, with an error in a change of 21% (23% among films), against a bar of 11% and 64% for predicting no change", "least_change_taken_as_resolved": "26%"}, "refractive index": {"bar": "missed, with an error in a change of 4.1% among films, against a bar of 3.5% and 19% for predicting no change", "least_change_taken_as_resolved": "7%"}, "dielectric constant κ": {"bar": "missed, with an error in a change of 37% (45% among films), against a bar of 15% and 90% for predicting no change", "least_change_taken_as_resolved": "57%"}, "Tauc gap": {"bar": "missed, with an error in a change of 23%, against a bar of 9% and 39% for predicting no change", "least_change_taken_as_resolved": "26%"}, "mean bond length": {"bar": "missed, with an error in a change of 2.7% among films, against a bar of 2% and 22% for predicting no change", "least_change_taken_as_resolved": "4%"}, "mean coordination number": {"bar": "missed, with an error in a change of 13% (15% among films), against a bar of 10% and 69% for predicting no change", "least_change_taken_as_resolved": "17%"}}}, "atoms_in_the_cell": {"Al": 4, "Hf": 21, "O": 64, "Si": 8}, "density_g_per_cm3": 6.862, "youngs_modulus_gpa": 115.572, "mean_coordination": 5.485, "mean_bond_length_angstrom": 1.98, "formation_energy_ev_per_atom": -3.439, "static_dielectric_constant": 12.806, "refractive_index": 1.892, "tauc_gap_ev": 5.785, "bulk_modulus_gpa": 103.182, "shear_modulus_gpa": 44.0, "electronic_dielectric_constant": 3.496, "hse06_gap_between_levels_at_gamma_ev": 5.522, "failures": [], "structure_from_the_learned_potential": {"cubic_cell_side_angstrom": 10.754, "positions_angstrom": {"Al": [[2.581, 0.999, 3.201], [7.472, 3.029, 2.218], [1.177, 0.491, 5.364], [6.24, 3.847, 7.431]], "Hf": [[8.59, 10.738, 5.312], [10.113, 4.061, 2.867], [10.123, 0.704, 2.308], [5.487, 3.01, 0.11], [2.178, 4.893, 0.535], [4.048, 3.713, 3.358], [4.982, 10.007, 9.825], [3.019, 4.665, 8.279], [10.609, 0.124, 9.903], [1.545, 7.634, 9.385], [8.722, 3.91, 5.779], [4.393, 1.115, 6.22], [0.686, 6.192, 5.604], [5.36, 6.853, 8.901], [4.161, 7.135, 1.513], [7.646, 1.557, 7.994], [2.568, 1.584, 0.318], [3.475, 8.582, 4.486], [6.357, 8.774, 6.467], [8.831, 6.72, 8.261], [6.871, 8.731, 2.709]], "O": [[8.112, 3.672, 3.819], [9.036, 10.658, 0.535], [5.943, 2.271, 6.575], [3.295, 2.932, 6.894], [0.443, 9.645, 8.399], [1.755, 0.994, 9.219], [9.585, 5.607, 6.832], [7.231, 10.637, 6.848], [0.557, 1.266, 0.648], [0.282, 9.689, 2.505], [2.474, 6.889, 0.313], [6.391, 6.879, 1.653], [5.034, 4.975, 7.997], [2.62, 10.698, 1.672], [10.503, 4.42, 4.799], [4.712, 9.847, 5.72], [9.378, 1.133, 8.814], [6.517, 9.977, 1.162], [3.332, 6.705, 8.451], [1.59, 4.694, 6.82], [0.808, 7.695, 7.009], [0.807, 1.315, 3.629], [9.326, 5.757, 2.374], [3.831, 1.726, 4.344], [5.623, 3.003, 2.265], [7.243, 9.294, 4.649], [4.511, 1.106, 0.046], [6.904, 0.103, 9.571], [2.406, 3.98, 4.524], [0.957, 2.131, 6.01], [8.727, 1.839, 6.032], [4.218, 0.551, 8.249], [6.839, 4.894, 5.979], [7.276, 4.322, 0.89], [2.382, 10.283, 4.316], [8.517, 0.441, 3.434], [10.549, 10.117, 5.829], [9.024, 8.523, 7.187], [4.893, 8.323, 3.053], [5.432, 8.846, 8.273], [1.501, 5.269, 9.437], [8.009, 3.59, 7.702], [1.081, 9.142, 0.141], [9.236, 2.547, 1.937], [6.193, 2.772, 9.074], [2.955, 9.395, 9.135], [2.566, 8.24, 2.42], [2.857, 2.486, 2.067], [3.548, 5.239, 2.021], [7.519, 6.663, 4.151], [10.339, 7.219, 9.401], [10.155, 7.192, 4.469], [5.214, 5.435, 10.667], [3.316, 3.456, 10.217], [2.337, 0.077, 6.719], [8.72, 8.235, 2.479], [2.36, 7.072, 4.964], [6.914, 7.074, 7.541], [7.124, 1.79, 0.789], [5.34, 7.265, 5.47], [5.219, 5.131, 4.034], [0.721, 4.2, 1.485], [4.836, 8.132, 10.617], [7.416, 6.431, 9.911]], "Si": [[7.462, 0.282, 0.351], [6.216, 5.982, 4.922], [1.989, 3.333, 5.937], [8.998, 6.947, 3.394], [10.573, 8.976, 7.07], [6.752, 5.787, 0.497], [1.6, 9.335, 1.688], [2.65, 10.744, 8.282]]}}, "structure_relaxed_by_dft": {"cubic_cell_side_angstrom": 10.73, "positions_angstrom": {"Al": [[2.58, 0.998, 3.191], [7.45, 2.998, 2.214], [1.17, 0.483, 5.346], [6.233, 3.853, 7.423]], "Hf": [[8.557, 10.724, 5.299], [10.085, 4.032, 2.859], [10.089, 0.675, 2.299], [5.461, 3.022, 0.116], [2.151, 4.896, 0.524], [4.032, 3.708, 3.347], [4.975, 9.986, 9.826], [3.006, 4.658, 8.256], [10.592, 0.117, 9.875], [1.541, 7.629, 9.361], [8.708, 3.912, 5.768], [4.398, 1.109, 6.21], [0.694, 6.174, 5.581], [5.338, 6.843, 8.894], [4.158, 7.107, 1.521], [7.63, 1.568, 7.984], [2.549, 1.592, 0.319], [3.492, 8.562, 4.489], [6.362, 8.748, 6.473], [8.798, 6.679, 8.249], [6.862, 8.75, 2.709]], "O": [[8.103, 3.656, 3.807], [9.013, 10.618, 0.525], [5.938, 2.282, 6.563], [3.281, 2.91, 6.887], [0.446, 9.618, 8.372], [1.752, 0.986, 9.2], [9.576, 5.602, 6.8], [7.204, 10.625, 6.832], [0.555, 1.246, 0.66], [0.281, 9.645, 2.514], [2.467, 6.884, 0.316], [6.389, 6.885, 1.656], [5.021, 4.961, 7.996], [2.62, 10.674, 1.665], [10.491, 4.409, 4.779], [4.71, 9.822, 5.722], [9.366, 1.13, 8.785], [6.48, 9.957, 1.121], [3.322, 6.7, 8.429], [1.575, 4.682, 6.807], [0.814, 7.678, 6.978], [0.791, 1.315, 3.617], [9.315, 5.739, 2.359], [3.833, 1.721, 4.333], [5.603, 2.972, 2.266], [7.236, 9.26, 4.659], [4.491, 1.111, 0.048], [6.893, 0.12, 9.526], [2.403, 3.972, 4.526], [0.935, 2.118, 6.006], [8.702, 1.847, 6.017], [4.219, 0.548, 8.232], [6.818, 4.877, 5.957], [7.255, 4.306, 0.911], [2.381, 10.263, 4.3], [8.446, 0.403, 3.399], [10.51, 10.096, 5.813], [8.985, 8.496, 7.171], [4.902, 8.312, 3.054], [5.436, 8.832, 8.275], [1.484, 5.272, 9.398], [8.004, 3.616, 7.7], [1.076, 9.125, 0.14], [9.212, 2.515, 1.93], [6.191, 2.774, 9.064], [2.952, 9.364, 9.11], [2.58, 8.22, 2.418], [2.849, 2.485, 2.068], [3.522, 5.211, 2.009], [7.515, 6.654, 4.146], [10.307, 7.216, 9.366], [10.144, 7.188, 4.45], [5.205, 5.428, 10.664], [3.304, 3.466, 10.194], [2.333, 0.074, 6.696], [8.699, 8.227, 2.455], [2.377, 7.044, 4.95], [6.889, 7.031, 7.521], [7.105, 1.791, 0.778], [5.32, 7.251, 5.465], [5.216, 5.137, 3.99], [0.707, 4.155, 1.463], [4.815, 8.109, 10.603], [7.404, 6.408, 9.894]], "Si": [[7.445, 0.288, 0.333], [6.205, 5.977, 4.902], [1.97, 3.317, 5.934], [8.986, 6.938, 3.372], [10.538, 8.947, 7.045], [6.754, 5.778, 0.518], [1.602, 9.309, 1.69], [2.65, 10.717, 8.258]]}}, "run_times": ["melt and quench on the learned potential PET-MAD-S 1.6 (with VASP's single points, to correct its pressure), 6 runs (97 to 102 atoms): 4,662 to 8,701 s each on 4 vCPUs (AMD EPYC).", "r²SCAN+rVV10 relaxation in VASP, 6 runs (97 to 102 atoms): 308 to 399 s each on 16 vCPUs (AMD EPYC, Intel Xeon).", "r²SCAN response to a field in VASP, 4 runs (97 to 102 atoms): 867 to 1,455 s each on 16 vCPUs (AMD EPYC, Intel Xeon).", "r²SCAN+rVV10 force constants in VASP, 4 runs (97 to 102 atoms): 561 to 931 s each on 16 vCPUs (AMD EPYC, Intel Xeon).", "r²SCAN+rVV10 elastic constants in VASP, 6 runs (97 to 102 atoms): 855 to 1,695 s each on 16 vCPUs (AMD EPYC, Intel Xeon).", "HSE06 levels in VASP, 4 runs (97 to 102 atoms): 185 to 230 s each on 16 vCPUs (AMD EPYC, Intel Xeon).", "r²SCAN optical spectrum in VASP, 4 runs (97 to 102 atoms): 622 to 1,035 s each on 16 vCPUs (AMD EPYC, Intel Xeon)."]}